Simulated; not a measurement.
{"formula": "MnRuAs", "space_group": "P-62m", "property": "electric field gradients and quadrupole couplings", "method": {"name": "r²SCAN", "program": "dft", "known_error": "In our tests on 74 crystals, none a known magnet or with a U, 83 quadrupole couplings lay typically 10% from the measured ones, but small ones can be far off, and in four salts with nearly degenerate d orbitals Fe's Mössbauer splittings were mostly 1.6 to 3 times too large."}, "notes": ["The gradients are for atoms at rest. Vzz is the tensor's principal value of largest size. A coupling is the size of eQVzz/h, for the isotope's tabulated quadrupole moment Q (Stone, IAEA, INDC(NDS)-0833, 2021). A site's number counts its element's sites in the structure's order.", "The gradients are those of the magnetic state, whose order, uneven filling of the orbitals or slight distortion can give a site a gradient or an asymmetry that the structure's symmetry forbids. Where it makes a site's atoms differ, the largest is given. An NQR line leaves out the hyperfine field of that order, which would split it.", "The remaining notes are on the crystal's structure and ground state.", "r²SCAN can give a metal moments that are too large, or that the real one lacks, and can choose the wrong order.", "r²SCAN's large moments on Mn made several metals' volumes over 5% too large in our tests."], "caution": "Some of these results are doubtful; see the notes after them.", "values": {"sites": {"Mn": {"Vzz_1e21_V_per_m2": -2.52, "asymmetry": 0.68, "isotope": "55Mn", "quadrupole_coupling_size_MHz": 20.1, "highest_NQR_line_MHz": 5.6}, "Ru": {"Vzz_1e21_V_per_m2": 0.52, "asymmetry": 0.72, "isotope": "101Ru", "quadrupole_coupling_size_MHz": 5.75, "highest_NQR_line_MHz": 1.59}, "As1": {"Vzz_1e21_V_per_m2": -6.93, "asymmetry": 0.0, "Vzz_axis": "along c", "isotope": "75As", "quadrupole_coupling_size_MHz": 52.1, "highest_NQR_line_MHz": 26.1}, "As2": {"Vzz_1e21_V_per_m2": 5.23, "asymmetry": 0.0, "Vzz_axis": "along c", "isotope": "75As", "quadrupole_coupling_size_MHz": 39.3, "highest_NQR_line_MHz": 19.7}}}, "structure": {"cell": {"a": 6.517, "c": 3.611}, "sites": [["Mn", "3f", 0.4032, 0, 0], ["Ru", "3g", 0.743, 0, 0.5], ["As", "1a", 0, 0, 0], ["As", "2d", "1/3", "2/3", 0.5]], "relaxed_in": "r²SCAN", "starting_structure": "a measured one from the Crystallography Open Database"}, "ground_state": {"method": "r²SCAN", "program": "dft", "energy_above_hull_meV_per_atom": 0, "magnetic_order": "ferromagnetic"}, "notes_on_the_results": {"notes": ["By Löwdin's projections, As1's p orbital along the axis of Vzz holds 1.21 electrons, and the two across it 1.22 each on average; As2's p orbital along the axis of Vzz holds 1.31 electrons, and the two across it 1.29 each on average. These counts move charge from anions to cations, so they compare only between sites with like neighbours, and to about 0.03 electron. So small an imbalance says little about the gradient.", "At Mn and Ru, a coarser mesh of k-points may change the gradient by up to a quarter, or by 0.04 × 10²¹ V/m² where it is small.", "The remaining notes are on the crystal's structure and ground state.", "Learned potentials relaxed some other structures of this formula and put them higher, and DFT didn't calculate them, so one may still be lower."]}, "run_times": {"this_property": ["r²SCAN single point with electric field gradients, 2 runs (9 atoms, spin-polarised): 56 s (1,800 k-points) and 78 s (3,887 k-points) on 16 vCPUs (AMD EPYC).", "r²SCAN single point (9 atoms, 896 k-points, spin-polarised): 96 s on 4 vCPUs (AMD EPYC).", "Together these used 42 vCPU-minutes."]}}